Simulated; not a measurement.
{"formula": "Bi2Mo3O12", "space_group": "P2_1/c", "property": "refractive index and optical absorption", "method": {"name": "r²SCAN by independent particles, moved to HSE06's gap, without excitons, local fields, phonons or spin–orbit coupling", "program": "dft", "known_error": "In our tests on 54 crystals with direct gaps over 1.2 eV, it missed the refractive index measured below the gap by 3% on average, while Abbe numbers were about a quarter too high, and absorption near the edge was often only half the measured."}, "notes": ["If p, d or f levels of Bi form a band edge, spin–orbit coupling mixes them, which can brighten a weak or forbidden transition, though not one that parity forbids, and can shrink the spread between polarisations.", "The onsets share the error of HSE06's gap. In our tests on 25 oxides of early transition metals to which it gave 2 to 4 eV, HSE06 missed the measured gap, mostly an edge of absorption, by 0.4 eV on average, and was usually too wide.", "Coordinates of k are in the reciprocal axes of the conventional cell.", "The remaining notes are on the crystal's structure and ground state.", "With spin–orbit coupling a gap in r²SCAN is usually too narrow, so it needn't be nearer the real one than the gap without."], "caution": "Some of these results are doubtful; see the notes after them.", "values": {"refractive_index_at_long_wavelengths": 2.3, "electronic_permittivity": 5.3, "refractive_index_at_589_nm": 2.4, "refractive_index_at_589_nm_by_polarisation": {"along b": 2.32, "perpendicular to the ab plane": 2.41, "along a": 2.47}, "birefringence_at_long_wavelengths": 0.115, "birefringence_at_589_nm": 0.145, "abbe_number": 17, "onset_of_direct_absorption_at_1_per_μm_eV": 3.71, "onset_above_band_gap_eV": 0.03, "onset_of_direct_absorption_at_10_per_μm_eV": 4.0, "direct_absorption_at_589_nm_per_μm": 0, "efficiency_of_an_ideal_solar_cell_0.5_μm_thick_by_direct_absorption_percent": 0.5}, "structure": {"cell": {"a": 7.709, "b": 11.463, "c": 11.951, "beta": 114.61}, "sites": [["Bi", "4e", 0.09, 0.1294, 0.4181], ["Bi", "4e", 0.2634, 0.6329, 0.7562], ["Mo", "4e", 0.0435, 0.6139, 0.4191], ["Mo", "4e", 0.2601, 0.1321, 0.8006], ["Mo", "4e", 0.4241, 0.6501, 0.1073], ["O", "4e", 0.0444, 0.2087, 0.8007], ["O", "4e", 0.0606, 0.0542, 0.2394], ["O", "4e", 0.1276, 0.2108, 0.0783], ["O", "4e", 0.1345, 0.5493, 0.5777], ["O", "4e", 0.1564, 0.0584, 0.6603], ["O", "4e", 0.2219, 0.6962, 0.1489], ["O", "4e", 0.2319, 0.7043, 0.4328], ["O", "4e", 0.2962, 0.5606, 0.9791], ["O", "4e", 0.3035, 0.0289, 0.9111], ["O", "4e", 0.3754, 0.2069, 0.4284], ["O", "4e", 0.4568, 0.0503, 0.2799], ["O", "4e", 0.4881, 0.185, 0.7973]], "relaxed_in": "r²SCAN", "starting_structure": "a calculated one from the Materials Project"}, "ground_state": {"method": "r²SCAN", "program": "dft", "energy_above_hull_meV_per_atom": 0, "magnetic_order": "none"}, "notes_on_the_results": {"notes": ["Every transition is moved up by 0.78 eV, which makes the least direct gap 3.71 eV, as in HSE06. The band gap in HSE06 is 3.69 eV, and without phonons nothing is absorbed between the two.", "The transition across r²SCAN's least direct gap, at a point near k = (0.12, 0.06, 0.3), is weak: its Kane energy 2|p|²/m is 0.60 eV, as a mean over polarisations. The first transition at that point whose mean Kane energy is 1 eV or more lies 0.38 eV higher.", "Some polarisation reaches 1 per μm at 3.71 eV, and at 3.91 eV all of them do, a spread of 0.19 eV. The first polarisation lies nearly perpendicular to the bc plane and the last along b, 90° apart.", "Up to 11 eV, the mean ε₂, smoothed, has peaks of 7.5 at 5.6 eV and 6.5 at 8.5 eV.", "Spin–orbit coupling, which is left out, narrows the least direct gap by 0.24 eV, and may move the onsets by as much.", "The remaining notes are on the crystal's structure and ground state.", "The ground state's band edges weren't searched for again with spin–orbit coupling, so its gap with that may be too wide.", "Without spin–orbit coupling, a wide gap in r²SCAN of an oxide of Bi is typically within about 10% of the measured edge of absorption."]}, "run_times": {"this_property": ["HSE06 single point with band energies (68 atoms, 6 k-points, bands at 3 k-points): 70 s on 32 vCPUs (AMD EPYC).", "r²SCAN single point with independent-particle optics, 2 runs (68 atoms, 20 k-points): 49 s (1 k-point for the optics, 166 empty bands) and 22 min (264 empty bands) on 16 vCPUs (AMD EPYC).", "Together these used 6.8 vCPU-hours."]}}